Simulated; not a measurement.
{"series": "Crystals in P4/mmm with 1 Pd and 1 X in the primitive cell: Hall coefficients", "what_changes": "the element X, and at times its site or the structure's type", "about": "These values are gathered from the members' own records, and the series may have further members that aren't given here. A pair of members is compared in the methods that have both. The methods disagree on it if two put it in opposite orders, each by more than any stated margin, and it's otherwise too close to tell if one is within that margin. Signs are counted likewise. A percentage is null where the mean size is within the margin. Agreement between methods doesn't show that they're right.", "quantities": [{"quantity": "the mean weak-field Hall coefficient at 295 K, for equal mean free paths, in 1e-10 m³/C", "methods_and_checks": ["Plane-wave PAW DFT, on perfect crystals at zero pressure, some of which may really be disordered, or stable only at another pressure or temperature. The main method is r²SCAN. Every method takes the main one's 0 K lattice. The transport is semiclassical, and the scattering isn't calculated: all states are assumed to have equal paths. The mean is a third of the Hall tensor's trace, and is negative for electrons. Our Hall coefficients missed their lab check, which was fixed beforehand for equal paths. In 15 nonmagnetic compounds at room temperature, two of them silicides and none an aluminide, the main method's differed from the measured ones by a median 59%, with one sign wrong, and 5 of 14 elements' signs were wrong too. For equal times the compounds' differed by 57%, with no sign wrong. With the phonons' own scattering they differed by 39%, with no sign wrong, in the 14 that gave a value. Most of the measurements are of films or were read off figures, and three doubtful ones were left out. Other studies of three of our worst misses, which we looked for only afterwards, differ from those used by up to tenfold and lie nearer to ours, so these figures may overstate our errors up to twofold."], "members": [{"member": "PdZn (P4/mmm)", "note": "The mean Hall coefficient's sign depends on the scattering: r²SCAN's for equal paths is the opposite of that for equal times and the phonons' own scattering in r²SCAN, PBEsol and RPBE, and so may be wrong. In r²SCAN its bands' parts of the mean Hall coefficient for equal paths nearly cancel, so unequal scattering could change even its sign. In r²SCAN its ρλ differs 2-fold between directions, so a polycrystal's Hall coefficient can lie far from this mean.", "r²SCAN": -0.042, "PBEsol": -0.025, "LAK": -0.094, "HSE06": 0.071, "r²SCAN with spin–orbit coupling": -0.04}, {"member": "PdCd (P4/mmm)", "note": "The mean Hall coefficient's sign depends on the scattering: r²SCAN's for equal paths is the opposite of that for the phonons' own scattering in PBEsol, and so may be wrong. In r²SCAN its bands' parts of the mean Hall coefficient for equal paths nearly cancel, so unequal scattering could change even its sign.", "r²SCAN": -0.021, "PBEsol": 0.057, "LAK": -0.166, "HSE06": 0.008, "r²SCAN with spin–orbit coupling": 0.01}, {"member": "PdHg (P4/mmm)", "note": "In r²SCAN its bands' parts of the mean Hall coefficient for equal paths nearly cancel, so unequal scattering could change even its sign.", "r²SCAN": -0.178, "PBEsol": -0.058, "LAK": -0.307, "HSE06": -0.133, "r²SCAN with spin–orbit coupling": -0.171}], "agreement": {"margin": 0.05, "all methods": {"on_each_member's_sign": {"agree": 1, "disagree": 2}, "on_each_pair's_order": {"agree": 1, "disagree": 1, "too_close_to_tell": 1}}, "PBEsol against r²SCAN": {"on_each_member's_sign": {"agree": 1, "disagree": 0, "too_close_to_tell": 2}, "on_each_pair's_order": {"agree": 1, "disagree": 0, "too_close_to_tell": 2}, "mean_difference": 0.0717, "mean_absolute_difference_as_percent_of_the_mean_size": 89.2, "mean_absolute_difference_in_changes_between_members_as_percent_of_their_mean_size": 65.6}, "LAK against r²SCAN": {"on_each_member's_sign": {"agree": 1, "disagree": 0, "too_close_to_tell": 2}, "on_each_pair's_order": {"agree": 2, "disagree": 0, "too_close_to_tell": 1}, "mean_difference": -0.109, "mean_absolute_difference_as_percent_of_the_mean_size": 135.3, "mean_absolute_difference_in_changes_between_members_as_percent_of_their_mean_size": 59.2}, "HSE06 against r²SCAN": {"on_each_member's_sign": {"agree": 1, "disagree": 0, "too_close_to_tell": 2}, "on_each_pair's_order": {"agree": 2, "disagree": 0, "too_close_to_tell": 1}, "mean_difference": 0.0623, "mean_absolute_difference_as_percent_of_the_mean_size": 77.6, "mean_absolute_difference_in_changes_between_members_as_percent_of_their_mean_size": 53.5}, "r²SCAN with spin–orbit coupling against r²SCAN": {"on_each_member's_sign": {"agree": 1, "disagree": 0, "too_close_to_tell": 2}, "on_each_pair's_order": {"agree": 2, "disagree": 0, "too_close_to_tell": 1}, "mean_difference": 0.0133, "mean_absolute_difference_as_percent_of_the_mean_size": 16.6, "mean_absolute_difference_in_changes_between_members_as_percent_of_their_mean_size": 18.5}}}, {"quantity": "the mean weak-field Hall coefficient at 295 K, for equal relaxation times, in 1e-10 m³/C", "methods_and_checks": ["Plane-wave PAW DFT, on perfect crystals at zero pressure, some of which may really be disordered, or stable only at another pressure or temperature. The main method is r²SCAN. Every method takes the main one's 0 K lattice. The transport is semiclassical, and the scattering isn't calculated: all states are assumed to have equal times. The mean is a third of the Hall tensor's trace, and is negative for electrons. Our Hall coefficients missed their lab check, which was fixed beforehand for equal paths. In 15 nonmagnetic compounds at room temperature, two of them silicides and none an aluminide, the main method's differed from the measured ones by a median 59%, with one sign wrong, and 5 of 14 elements' signs were wrong too. For equal times the compounds' differed by 57%, with no sign wrong. With the phonons' own scattering they differed by 39%, with no sign wrong, in the 14 that gave a value. Most of the measurements are of films or were read off figures, and three doubtful ones were left out. Other studies of three of our worst misses, which we looked for only afterwards, differ from those used by up to tenfold and lie nearer to ours, so these figures may overstate our errors up to twofold."], "members": [{"member": "PdZn (P4/mmm)", "note": "The mean Hall coefficient's sign depends on the scattering: r²SCAN's for equal paths is the opposite of that for equal times and the phonons' own scattering in r²SCAN, PBEsol and RPBE, and so may be wrong. In r²SCAN its bands' parts of the mean Hall coefficient for equal paths nearly cancel, so unequal scattering could change even its sign. In r²SCAN its ρλ differs 2-fold between directions, so a polycrystal's Hall coefficient can lie far from this mean.", "r²SCAN": 0.278, "PBEsol": 0.303, "LAK": 0.278, "HSE06": 0.287, "r²SCAN with spin–orbit coupling": 0.282}, {"member": "PdCd (P4/mmm)", "note": "The mean Hall coefficient's sign depends on the scattering: r²SCAN's for equal paths is the opposite of that for the phonons' own scattering in PBEsol, and so may be wrong. In r²SCAN its bands' parts of the mean Hall coefficient for equal paths nearly cancel, so unequal scattering could change even its sign.", "r²SCAN": 0.029, "PBEsol": 0.126, "LAK": -0.076, "HSE06": -0.006, "r²SCAN with spin–orbit coupling": 0.061}, {"member": "PdHg (P4/mmm)", "note": "In r²SCAN its bands' parts of the mean Hall coefficient for equal paths nearly cancel, so unequal scattering could change even its sign.", "r²SCAN": -0.133, "PBEsol": -0.011, "LAK": -0.25, "HSE06": -0.09, "r²SCAN with spin–orbit coupling": -0.043}], "agreement": {"margin": 0.05, "all methods": {"on_each_member's_sign": {"agree": 1, "disagree": 1, "too_close_to_tell": 1}, "on_each_pair's_order": {"agree": 3, "disagree": 0}}, "PBEsol against r²SCAN": {"on_each_member's_sign": {"agree": 1, "disagree": 0, "too_close_to_tell": 2}, "on_each_pair's_order": {"agree": 3, "disagree": 0}, "mean_difference": 0.0813, "mean_absolute_difference_as_percent_of_the_mean_size": 55.5, "mean_absolute_difference_in_changes_between_members_as_percent_of_their_mean_size": 23.6}, "LAK against r²SCAN": {"on_each_member's_sign": {"agree": 2, "disagree": 0, "too_close_to_tell": 1}, "on_each_pair's_order": {"agree": 3, "disagree": 0}, "mean_difference": -0.074, "mean_absolute_difference_as_percent_of_the_mean_size": 50.5, "mean_absolute_difference_in_changes_between_members_as_percent_of_their_mean_size": 28.5}, "HSE06 against r²SCAN": {"on_each_member's_sign": {"agree": 2, "disagree": 0, "too_close_to_tell": 1}, "on_each_pair's_order": {"agree": 3, "disagree": 0}, "mean_difference": 0.00567, "mean_absolute_difference_as_percent_of_the_mean_size": 19.8, "mean_absolute_difference_in_changes_between_members_as_percent_of_their_mean_size": 19.0}, "r²SCAN with spin–orbit coupling against r²SCAN": {"on_each_member's_sign": {"agree": 1, "disagree": 0, "too_close_to_tell": 2}, "on_each_pair's_order": {"agree": 3, "disagree": 0}, "mean_difference": 0.042, "mean_absolute_difference_as_percent_of_the_mean_size": 28.6, "mean_absolute_difference_in_changes_between_members_as_percent_of_their_mean_size": 20.9}}}, {"quantity": "the mean weak-field Hall coefficient at 295 K, for the phonons' own scattering, in 1e-10 m³/C", "methods_and_checks": ["Plane-wave PAW DFT, on perfect crystals at zero pressure, some of which may really be disordered, or stable only at another pressure or temperature. The main method is r²SCAN. The linearised Boltzmann equation was solved at 295 K, at each functional's own 0 K lattice and without spin–orbit coupling, with harmonic phonons and their couplings from density-functional perturbation theory. It leaves out thermal expansion, anharmonicity, defects and all other scattering. The mean is a third of the Hall tensor's trace, and is negative for electrons. Our Hall coefficients missed their lab check, which was fixed beforehand for equal paths. In 15 nonmagnetic compounds at room temperature, two of them silicides and none an aluminide, the main method's differed from the measured ones by a median 59%, with one sign wrong, and 5 of 14 elements' signs were wrong too. For equal times the compounds' differed by 57%, with no sign wrong. With the phonons' own scattering they differed by 39%, with no sign wrong, in the 14 that gave a value. Most of the measurements are of films or were read off figures, and three doubtful ones were left out. Other studies of three of our worst misses, which we looked for only afterwards, differ from those used by up to tenfold and lie nearer to ours, so these figures may overstate our errors up to twofold."], "members": [{"member": "PdZn (P4/mmm)", "note": "In r²SCAN its ρλ differs 2-fold between directions, so a polycrystal's Hall coefficient can lie far from this mean.", "r²SCAN": 0.527, "PBEsol": 0.533, "RPBE": 0.424}, {"member": "PdCd (P4/mmm)", "note": "With the phonons' scattering, the methods disagree on the mean Hall coefficient's sign.", "r²SCAN": -0.01, "PBEsol": 0.104, "RPBE": -0.14}, {"member": "PdHg (P4/mmm)", "r²SCAN": -0.342, "PBEsol": -0.045, "RPBE": -0.463}], "agreement": {"margin": 0.05, "all methods": {"on_each_member's_sign": {"agree": 1, "disagree": 1, "too_close_to_tell": 1}, "on_each_pair's_order": {"agree": 3, "disagree": 0}}, "PBEsol against r²SCAN": {"on_each_member's_sign": {"agree": 1, "disagree": 0, "too_close_to_tell": 2}, "on_each_pair's_order": {"agree": 3, "disagree": 0}, "mean_difference": 0.139, "mean_absolute_difference_as_percent_of_the_mean_size": 47.4, "mean_absolute_difference_in_changes_between_members_as_percent_of_their_mean_size": 33.5}, "RPBE against r²SCAN": {"on_each_member's_sign": {"agree": 2, "disagree": 0, "too_close_to_tell": 1}, "on_each_pair's_order": {"agree": 3, "disagree": 0}, "mean_difference": -0.118, "mean_absolute_difference_as_percent_of_the_mean_size": 40.3, "mean_absolute_difference_in_changes_between_members_as_percent_of_their_mean_size": 3.1}}}, {"quantity": "the transverse magnetoresistance at 295 K, in 10 T and for a path of 10 nm, in %", "methods_and_checks": ["Plane-wave PAW DFT, on perfect crystals at zero pressure, some of which may really be disordered, or stable only at another pressure or temperature. The main method is r²SCAN. Every method takes the main one's 0 K lattice. The transport is semiclassical, and the scattering isn't calculated: all states are assumed to have equal paths. It's a mean over three axes at right angles, and has no lab check."], "members": [{"member": "PdZn (P4/mmm)", "r²SCAN": 0.73, "PBEsol": 0.71, "LAK": 0.69, "HSE06": 0.71, "r²SCAN with spin–orbit coupling": 0.67}, {"member": "PdCd (P4/mmm)", "r²SCAN": 0.84, "PBEsol": 0.83, "LAK": 0.86, "HSE06": 0.8, "r²SCAN with spin–orbit coupling": 0.8}, {"member": "PdHg (P4/mmm)", "r²SCAN": 0.54, "PBEsol": 0.54, "LAK": 0.54, "HSE06": 0.53, "r²SCAN with spin–orbit coupling": 0.42}], "agreement": {"margin": 0.01, "all methods": {"on_each_member's_sign": {"agree": 3, "disagree": 0}, "on_each_pair's_order": {"agree": 3, "disagree": 0}}, "PBEsol against r²SCAN": {"on_each_member's_sign": {"agree": 3, "disagree": 0}, "on_each_pair's_order": {"agree": 3, "disagree": 0}, "mean_difference": -0.01, "mean_absolute_difference_as_percent_of_the_mean_size": 1.4, "mean_absolute_difference_in_changes_between_members_as_percent_of_their_mean_size": 6.7}, "LAK against r²SCAN": {"on_each_member's_sign": {"agree": 3, "disagree": 0}, "on_each_pair's_order": {"agree": 3, "disagree": 0}, "mean_difference": -0.00667, "mean_absolute_difference_as_percent_of_the_mean_size": 2.8, "mean_absolute_difference_in_changes_between_members_as_percent_of_their_mean_size": 20.0}, "HSE06 against r²SCAN": {"on_each_member's_sign": {"agree": 3, "disagree": 0}, "on_each_pair's_order": {"agree": 3, "disagree": 0}, "mean_difference": -0.0233, "mean_absolute_difference_as_percent_of_the_mean_size": 3.3, "mean_absolute_difference_in_changes_between_members_as_percent_of_their_mean_size": 10.0}, "r²SCAN with spin–orbit coupling against r²SCAN": {"on_each_member's_sign": {"agree": 3, "disagree": 0}, "on_each_pair's_order": {"agree": 3, "disagree": 0}, "mean_difference": -0.0733, "mean_absolute_difference_as_percent_of_the_mean_size": 10.4, "mean_absolute_difference_in_changes_between_members_as_percent_of_their_mean_size": 26.7}}}]}